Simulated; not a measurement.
{"formula": "Ni3Sn5Sb", "space_group": "P2/m", "property": "electric field gradients and quadrupole couplings", "method": {"name": "r²SCAN", "program": "our DFT code", "known_error": "In our tests on 74 crystals, 83 quadrupole couplings of various elements lay typically 10% from the measured ones, and within 25% four times in five, though small ones can be far off."}, "notes": ["The gradients are for atoms at rest. Vzz is the tensor's principal value of largest size. A coupling is the size of eQVzz/h, for the isotope's tabulated quadrupole moment Q (Stone, IAEA, INDC(NDS)-0833, 2021). A site's number counts its element's sites in the structure's order.", "Spin–orbit coupling is left out, which can move the gradients at and beside Sn and Sb. In our tests it moved some heavy elements' by next to nothing, and Bi's in Bi₂Se₃ by over half.", "The gradient at Ni1, Ni2, Ni3 and Ni4 is less sure than the known error says. In our repeats of gradients over 0.3 × 10²¹ V/m² that passed our other checks, our DFT code's and VASP's sizes differed by over a quarter at 17 of 48 sites of Ni and 12 of 44 of Ir, against 4% of all others.", "The remaining notes are on the crystal's structure and ground state.", "r²SCAN puts grey tin, the reference for Sn, about 0.1 eV per atom too far below white tin, the metal (against the real difference in Mehl et al., arXiv:2010.07168). So a metal's formation energy can be about 0.1 eV too high for each Sn atom, as our fit to measured intermetallics also finds, with a wide scatter. That changes its energy above the hull only where elemental Sn is a competing phase."], "caution": "Some of these results are doubtful; see the notes after them.", "values": {"sites": {"Ni1": {"Vzz_1e21_V_per_m2": 1.74, "asymmetry": 0.84, "isotope": "61Ni", "quadrupole_coupling_size_MHz": 6.81, "highest_NQR_line_MHz": 3.78}, "Ni2": {"Vzz_1e21_V_per_m2": 1.54, "asymmetry": 0.63, "isotope": "61Ni", "quadrupole_coupling_size_MHz": 6.04, "highest_NQR_line_MHz": 3.21}, "Ni3": {"Vzz_1e21_V_per_m2": -2.26, "asymmetry": 0.61, "isotope": "61Ni", "quadrupole_coupling_size_MHz": 8.84, "highest_NQR_line_MHz": 4.69}, "Ni4": {"Vzz_1e21_V_per_m2": 1.5, "asymmetry": 0.85, "isotope": "61Ni", "quadrupole_coupling_size_MHz": 5.86, "highest_NQR_line_MHz": 3.27}, "Sn1": {"Vzz_1e21_V_per_m2": -17.8, "asymmetry": 0.59}, "Sn2": {"Vzz_1e21_V_per_m2": -17.1, "asymmetry": 0.48}, "Sn3": {"Vzz_1e21_V_per_m2": -16.7, "asymmetry": 0.72}, "Sn4": {"Vzz_1e21_V_per_m2": -18.3, "asymmetry": 0.48}, "Sn5": {"Vzz_1e21_V_per_m2": -16.5, "asymmetry": 0.22}, "Sb": {"Vzz_1e21_V_per_m2": 13.6, "asymmetry": 0.92, "Vzz_axis": "along b", "isotope": "121Sb", "quadrupole_coupling_size_MHz": 179, "highest_NQR_line_MHz": 48.0}}}, "structure": {"cell": {"a": 6.385, "b": 3.405, "c": 17.2, "beta": 90.9}, "sites": [["Ni", "1a", 0, 0, 0], ["Ni", "1h", 0.5, 0.5, 0.5], ["Ni", "2m", 0.0036, 0, 0.6701], ["Ni", "2n", 0.4934, 0.5, 0.8314], ["Sn", "2m", 0.3491, 0, 0.5942], ["Sn", "2m", 0.3534, 0, 0.9298], ["Sn", "2m", 0.3588, 0, 0.2638], ["Sn", "2n", 0.1461, 0.5, 0.4281], ["Sn", "2n", 0.1487, 0.5, 0.0982], ["Sb", "2n", 0.1358, 0.5, 0.7671]], "relaxed_in": "r²SCAN", "starting_structure": "a calculated one from the Alexandria database"}, "ground_state": {"method": "r²SCAN", "program": "our DFT code", "energy_above_hull_meV_per_atom": 77, "magnetic_order": "none"}, "notes_on_the_results": {"notes": ["By Löwdin's projections, Sb's p orbital along the axis of Vzz holds 1.04 electrons, and the two across it 1.15 each on average. These counts move charge from anions to cations, so they compare only between sites with like neighbours, and to about 0.03 electron. In our tests an imbalance of under 0.2 electron followed the gradient poorly.", "At Ni1, Ni2, Ni3, Ni4, Sn1, Sn2, Sn3, Sn4 and Sn5, a coarser mesh of k-points may change the gradient by up to a quarter, or by 0.04 × 10²¹ V/m² where it is small.", "Where the asymmetry is near 1, Vzz's sign and axis say little."]}, "run_times": {"this_property": ["Our DFT code, r²SCAN single point with electric field gradients, 2 runs (18 atoms): 40 s (240 k-points) and 75 s (528 k-points) on 16 vCPUs (Intel Xeon).", "Our DFT code, r²SCAN single point (18 atoms, 224 k-points): 79 s on 16 vCPUs (Intel Xeon).", "Together these used 52 vCPU-minutes."]}}